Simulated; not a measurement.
{"formula": "GeI2", "space_group": "P-3m1", "property": "a calculation that gave no result", "of": "relaxed structure and ground state", "method": {"name": "AM05", "program": "VASP 6.6.1", "in_general": "The crystal is relaxed with density functional theory in VASP, a plane-wave PAW code, using AM05, a GGA functional, with spin. DFT starts from a learned potential's guess (PET-MAD or PET-OMat) where that lies near the starting structure, and from the starting structure too where the guess goes far. A few collinear magnetic orders are tried wherever a moment survives, and the relaxation keeps the starting symmetry unless such an order lowers it. All this is at 0 K, for perfectly ordered crystals, without zero-point energy, spin–orbit coupling, a Hubbard U or long-range dispersion forces. VASP gives the energies, forces and stresses, and our own optimiser moves the atoms and the cell, with the stress corrected for the finite cutoff."}, "notes": ["Its times may leave out other runs that it had begun."], "structure": {"relaxed_in": null, "starting_structure": "a calculated one from the Materials Cloud three-dimensional crystals database, as copied in the data set Massive Atomic Diversity", "before_relaxation": {"space_group": "P-3m1", "cell": {"a": 4.191, "c": 6.873}, "sites": [["Ge", "1a", 0, 0, 0], ["I", "2d", "1/3", "2/3", 0.252]]}}, "notes_on_the_results": {"notes": ["The electrons did not reach self-consistency."]}, "run_times": {"this_calculation": ["VASP, AM05 single point (3 atoms, 75 k-points, spin-polarised, light settings): 16 s on 16 vCPUs (AMD EPYC).", "The learned potential PET-OMat, finite-difference Hessian to precondition DFT's relaxation, 2 runs (3 atoms): 8 to 10 s each on 4 vCPUs (AMD EPYC).", "VASP, AM05 relaxation (3 atoms, 75 k-points, 13 steps): 2.2 min on 16 vCPUs (Intel Xeon).", "VASP, AM05 relaxation, with its SCF unconverged, 2 runs (3 atoms, 36 k-points): 2.3 to 2.4 min each on 16 vCPUs (Intel Xeon).", "VASP, check of an input that wasn't run, unfinished: 1 s on 16 vCPUs (Intel Xeon).", "Together these used 1.9 vCPU-hours."]}}